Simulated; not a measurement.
{"series": "Wet etching by water, with 6 further water molecules: Ge(SiH₃)–SiH₃, with H or OH on the centre", "what_changes": "the number of OH groups on the centre", "about": "These values are gathered from the members' own records, and the series may have further members that aren't given here. A pair of members is compared in the methods that have both. The methods disagree on it if two put it in opposite orders, each by more than any stated margin, and it's otherwise too close to tell if one is within that margin. Signs are counted likewise. A percentage is null where the mean size is within the margin. Agreement between methods doesn't show that they're right.", "quantities": [{"quantity": "the free-energy barrier at 25 °C, in kJ/mol, as the largest rise from the separate reactants, their complex or an intermediate", "methods_and_checks": ["Each cluster is a free molecule, whose name gives the bond that breaks after a dash, or as atoms 1 and 2 of its SMILES, and one step's rate isn't a film's etch rate. The functionals' values are def2-TZVPD single points by PySCF 2.15.1, in SMD water unless another continuum is named, on B3LYP-D4's structures, which a learned potential proposed, and with B3LYP-D4's vibrations. Any CCSD(T) is Psi4 1.11's DLPNO, with MP2's correction to the basis limit and ωB97M-V's solvation. The separate reactants are the cluster alone, and the etchant with its waters, each at 1 mol/L but for water, which is pure. Every method's barrier is along the path whose top is the lowest found by ωB97M-V, though it may start from a minimum beside that path, and every method's highest free energy is on that same path, which needn't be the lowest by the other methods. These calculations missed their check against measurements. ωB97M-V's barriers are 13 kJ/mol (17%) off on average for molecules in water, and order 49 of 53 clearly different pairs rightly, but its differences are about as far off as the measured ones are large. Against films' etch rates it's 27 kJ/mol (30%) off for Si, Ge and their compounds, and 44 (54%) too low for metals' oxides. It orders only 24 of 35 clear pairs of films rightly, and wrongly makes nitride faster than silica in dilute HF, and Ge slower than Si in H₂O₂."], "members": [{"member": "GeH₂(SiH₃)–SiH₃", "note": "Direct. Its record lists a doubt.", "ωB97M-V": 191.1, "PBE0-D3(BJ)": 186.6, "r²SCAN-D4": 186.1, "LC-ωPBE-D3(BJ)": 199.1, "ωB97M-V in C-PCM": 204.5}, {"member": "Ge(SiH₃)(OH)₂–SiH₃", "note": "Direct. Its record lists a doubt.", "ωB97M-V": 151.5, "PBE0-D3(BJ)": 141.9, "r²SCAN-D4": 138.7, "LC-ωPBE-D3(BJ)": 160.8, "ωB97M-V in C-PCM": 157.2}], "agreement": {"margin": 4.0, "all methods": {"on_each_member's_sign": {"agree": 2, "disagree": 0}, "on_each_pair's_order": {"agree": 1, "disagree": 0}}, "PBE0-D3(BJ) against ωB97M-V": {"on_each_member's_sign": {"agree": 2, "disagree": 0}, "on_each_pair's_order": {"agree": 1, "disagree": 0}, "mean_difference": -7.05, "mean_absolute_difference_as_percent_of_the_mean_size": 4.1, "mean_absolute_difference_in_changes_between_members_as_percent_of_their_mean_size": 12.9}, "r²SCAN-D4 against ωB97M-V": {"on_each_member's_sign": {"agree": 2, "disagree": 0}, "on_each_pair's_order": {"agree": 1, "disagree": 0}, "mean_difference": -8.9, "mean_absolute_difference_as_percent_of_the_mean_size": 5.2, "mean_absolute_difference_in_changes_between_members_as_percent_of_their_mean_size": 19.7}, "LC-ωPBE-D3(BJ) against ωB97M-V": {"on_each_member's_sign": {"agree": 2, "disagree": 0}, "on_each_pair's_order": {"agree": 1, "disagree": 0}, "mean_difference": 8.65, "mean_absolute_difference_as_percent_of_the_mean_size": 5.0, "mean_absolute_difference_in_changes_between_members_as_percent_of_their_mean_size": 3.3}, "ωB97M-V in C-PCM against ωB97M-V": {"on_each_member's_sign": {"agree": 2, "disagree": 0}, "on_each_pair's_order": {"agree": 1, "disagree": 0}, "mean_difference": 9.55, "mean_absolute_difference_as_percent_of_the_mean_size": 5.6, "mean_absolute_difference_in_changes_between_members_as_percent_of_their_mean_size": 19.4}}}, {"quantity": "the path's highest free energy above the separate reactants at 25 °C, in kJ/mol", "methods_and_checks": ["Each cluster is a free molecule, whose name gives the bond that breaks after a dash, or as atoms 1 and 2 of its SMILES, and one step's rate isn't a film's etch rate. The functionals' values are def2-TZVPD single points by PySCF 2.15.1, in SMD water unless another continuum is named, on B3LYP-D4's structures, which a learned potential proposed, and with B3LYP-D4's vibrations. Any CCSD(T) is Psi4 1.11's DLPNO, with MP2's correction to the basis limit and ωB97M-V's solvation. The separate reactants are the cluster alone, and the etchant with its waters, each at 1 mol/L but for water, which is pure. Every method's barrier is along the path whose top is the lowest found by ωB97M-V, though it may start from a minimum beside that path, and every method's highest free energy is on that same path, which needn't be the lowest by the other methods. These calculations missed their check against measurements. ωB97M-V's barriers are 13 kJ/mol (17%) off on average for molecules in water, and order 49 of 53 clearly different pairs rightly, but its differences are about as far off as the measured ones are large. Against films' etch rates it's 27 kJ/mol (30%) off for Si, Ge and their compounds, and 44 (54%) too low for metals' oxides. It orders only 24 of 35 clear pairs of films rightly, and wrongly makes nitride faster than silica in dilute HF, and Ge slower than Si in H₂O₂."], "members": [{"member": "GeH₂(SiH₃)–SiH₃", "ωB97M-V": 191.1, "PBE0-D3(BJ)": 186.6, "r²SCAN-D4": 186.1, "LC-ωPBE-D3(BJ)": 199.1, "ωB97M-V in C-PCM": 204.5}, {"member": "Ge(SiH₃)(OH)₂–SiH₃", "ωB97M-V": 151.5, "PBE0-D3(BJ)": 141.9, "r²SCAN-D4": 138.7, "LC-ωPBE-D3(BJ)": 160.8, "ωB97M-V in C-PCM": 157.2}], "agreement": {"margin": 4.0, "all methods": {"on_each_member's_sign": {"agree": 2, "disagree": 0}, "on_each_pair's_order": {"agree": 1, "disagree": 0}}, "PBE0-D3(BJ) against ωB97M-V": {"on_each_member's_sign": {"agree": 2, "disagree": 0}, "on_each_pair's_order": {"agree": 1, "disagree": 0}, "mean_difference": -7.05, "mean_absolute_difference_as_percent_of_the_mean_size": 4.1, "mean_absolute_difference_in_changes_between_members_as_percent_of_their_mean_size": 12.9}, "r²SCAN-D4 against ωB97M-V": {"on_each_member's_sign": {"agree": 2, "disagree": 0}, "on_each_pair's_order": {"agree": 1, "disagree": 0}, "mean_difference": -8.9, "mean_absolute_difference_as_percent_of_the_mean_size": 5.2, "mean_absolute_difference_in_changes_between_members_as_percent_of_their_mean_size": 19.7}, "LC-ωPBE-D3(BJ) against ωB97M-V": {"on_each_member's_sign": {"agree": 2, "disagree": 0}, "on_each_pair's_order": {"agree": 1, "disagree": 0}, "mean_difference": 8.65, "mean_absolute_difference_as_percent_of_the_mean_size": 5.0, "mean_absolute_difference_in_changes_between_members_as_percent_of_their_mean_size": 3.3}, "ωB97M-V in C-PCM against ωB97M-V": {"on_each_member's_sign": {"agree": 2, "disagree": 0}, "on_each_pair's_order": {"agree": 1, "disagree": 0}, "mean_difference": 9.55, "mean_absolute_difference_as_percent_of_the_mean_size": 5.6, "mean_absolute_difference_in_changes_between_members_as_percent_of_their_mean_size": 19.4}}}, {"quantity": "the free energy of the whole reaction with the neutral reagent, between separate molecules with no explicit water at 25 °C, in kJ/mol", "methods_and_checks": ["Each cluster is a free molecule, whose name gives the bond that breaks after a dash, or as atoms 1 and 2 of its SMILES, and one step's rate isn't a film's etch rate. The functionals' values are def2-TZVPD single points by PySCF 2.15.1, in SMD water unless another continuum is named, on B3LYP-D4's structures, which a learned potential proposed, and with B3LYP-D4's vibrations. Any CCSD(T) is Psi4 1.11's DLPNO, with MP2's correction to the basis limit and ωB97M-V's solvation. The separate reactants are the cluster alone, and the etchant with its waters, each at 1 mol/L but for water, which is pure.", "Against eight measured equilibria, ωB97M-V's net reactions are 28 kJ/mol (109%) too favourable for the four in which HF replaces a borate's OH, and 6 (47%) off on average for the rest."], "members": [{"member": "GeH₂(SiH₃)–SiH₃", "ωB97M-V": -3.8, "PBE0-D3(BJ)": 12.1, "r²SCAN-D4": 2.0, "LC-ωPBE-D3(BJ)": 5.4, "CCSD(T)": 4.0, "ωB97M-V in C-PCM": -3.7}, {"member": "Ge(SiH₃)(OH)₂–SiH₃", "ωB97M-V": -41.9, "PBE0-D3(BJ)": -27.2, "r²SCAN-D4": -40.2, "LC-ωPBE-D3(BJ)": -33.3, "CCSD(T)": -37.3, "ωB97M-V in C-PCM": -43.0}], "agreement": {"margin": 4.0, "all methods": {"on_each_member's_sign": {"agree": 1, "disagree": 0, "too_close_to_tell": 1}, "on_each_pair's_order": {"agree": 1, "disagree": 0}}, "PBE0-D3(BJ) against ωB97M-V": {"on_each_member's_sign": {"agree": 1, "disagree": 0, "too_close_to_tell": 1}, "on_each_pair's_order": {"agree": 1, "disagree": 0}, "mean_difference": 15.3, "mean_absolute_difference_as_percent_of_the_mean_size": 67.0, "mean_absolute_difference_in_changes_between_members_as_percent_of_their_mean_size": 3.1}, "r²SCAN-D4 against ωB97M-V": {"on_each_member's_sign": {"agree": 1, "disagree": 0, "too_close_to_tell": 1}, "on_each_pair's_order": {"agree": 1, "disagree": 0}, "mean_difference": 3.75, "mean_absolute_difference_as_percent_of_the_mean_size": 16.4, "mean_absolute_difference_in_changes_between_members_as_percent_of_their_mean_size": 10.8}, "LC-ωPBE-D3(BJ) against ωB97M-V": {"on_each_member's_sign": {"agree": 1, "disagree": 0, "too_close_to_tell": 1}, "on_each_pair's_order": {"agree": 1, "disagree": 0}, "mean_difference": 8.9, "mean_absolute_difference_as_percent_of_the_mean_size": 38.9, "mean_absolute_difference_in_changes_between_members_as_percent_of_their_mean_size": 1.6}, "CCSD(T) against ωB97M-V": {"on_each_member's_sign": {"agree": 1, "disagree": 0, "too_close_to_tell": 1}, "on_each_pair's_order": {"agree": 1, "disagree": 0}, "mean_difference": 6.2, "mean_absolute_difference_as_percent_of_the_mean_size": 27.1, "mean_absolute_difference_in_changes_between_members_as_percent_of_their_mean_size": 8.4}, "ωB97M-V in C-PCM against ωB97M-V": {"on_each_member's_sign": {"agree": 1, "disagree": 0, "too_close_to_tell": 1}, "on_each_pair's_order": {"agree": 1, "disagree": 0}, "mean_difference": -0.5, "mean_absolute_difference_as_percent_of_the_mean_size": 2.6, "mean_absolute_difference_in_changes_between_members_as_percent_of_their_mean_size": 3.1}}}]}